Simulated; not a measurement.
{"formula": "Sr2YZn6", "space_group": "P6/mmm", "property": "electric field gradients and quadrupole couplings", "method": {"name": "r²SCAN", "program": "dft", "known_error": "In our tests on 74 crystals, 83 quadrupole couplings of various elements lay typically 10% from the measured ones, and within 25% four times in five, though small ones can be far off."}, "notes": ["The gradients are for atoms at rest. Vzz is the tensor's principal value of largest size. A coupling is the size of eQVzz/h, for the isotope's tabulated quadrupole moment Q (Stone, IAEA, INDC(NDS)-0833, 2021)."], "caution": "Some of these results are doubtful; see the notes after them.", "values": {"sites": {"Sr": {"Vzz_1e21_V_per_m2": -1.43, "asymmetry": 0.0, "isotope": "87Sr", "quadrupole_coupling_size_MHz": 10.6, "highest_NQR_line_MHz": 1.76}, "Y": {"Vzz_1e21_V_per_m2": -3.19, "asymmetry": 0.0}, "Zn": {"Vzz_1e21_V_per_m2": 6.69, "asymmetry": 0.27, "Vzz_axis": "along c", "isotope": "67Zn", "quadrupole_coupling_size_MHz": 19.7, "highest_NQR_line_MHz": 5.84}}}, "structure": {"cell": {"a": 7.782, "c": 3.943}, "sites": [["Sr", "2c", "1/3", "2/3", 0], ["Y", "1a", 0, 0, 0], ["Zn", "6k", 0.3272, 0, 0.5]], "relaxed_in": "r²SCAN", "starting_structure": "a guess, made by putting other elements into a known structure and scaling its cell"}, "ground_state": {"method": "r²SCAN", "program": "dft", "energy_above_hull_meV_per_atom": 65, "magnetic_order": "none"}, "notes_on_the_results": {"notes": ["At Sr and Y, a coarser mesh of k-points may change the gradient by up to a quarter, or by 0.04 × 10²¹ V/m² where it is small."]}, "run_times": {"this_property": ["r²SCAN single point with electric field gradients (9 atoms, 2,541 k-points): 18 s on 16 vCPUs (AMD EPYC).", "r²SCAN single point with electric field gradients (9 atoms, 1,024 k-points): 20 s on 4 vCPUs (AMD EPYC).", "Together these used 6.1 vCPU-minutes."]}}